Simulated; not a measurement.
{"formula": "RhIrAl4", "space_group": "C2/m", "property": "Bader charges", "method": {"name": "r²SCAN, with Bader's analysis of the density", "program": "our DFT code", "known_error": "In our tests on over 100 crystals, our DFT code's and VASP's mean charges of an element differed by 0.01 e in the median, and by about 0.3 e at most, in perchlorates, where our DFT code's match a calculation with all the electrons."}, "notes": ["Sites are numbered by element in the order of the structure's list, and are given only where an element's atoms differ by 0.05 e or more.", "A Bader charge is not an oxidation state: in a salt it's usually smaller, and in an alloy it also counts how the atoms share the space.", "Our own script averages the atoms' charges, and gives any maximum of the density on a bond between two like atoms of a non-metal or metalloid to those atoms.", "Electrons between the atoms, as in an electride, count as an atom's unless the density has a maximum there.", "The values leave out spin–orbit coupling."], "structure": {"cell": {"a": 8.582, "b": 3.559, "c": 5.835, "beta": 109.85}, "sites": [["Rh", "2a", 0, 0, 0], ["Ir", "2c", 0, 0, 0.5], ["Al", "4i", 0.3379, 0, 0.6696], ["Al", "4i", 0.3396, 0, 0.169]], "relaxed_in": "r²SCAN", "starting_structure": "a calculated one from the Alexandria database"}, "values": {"mean_charges_e": {"Rh": -3.09, "Ir": -4.08, "Al": 1.79}, "charges_of_unlike_sites_e": {"Al1": 1.86, "Al2": 1.73}, "mean_basin_volumes_Å3": {"Rh": 26.6, "Ir": 31.2, "Al": 6.5}}, "ground_state": {"method": "r²SCAN", "program": "our DFT code", "energy_above_hull_meV_per_atom": 63, "magnetic_order": "none"}, "run_times": {"this_property": ["Our DFT code, r²SCAN single point with Bader charges (6 atoms, 1,200 k-points): 21 s on 4 vCPUs (AMD EPYC)."]}}